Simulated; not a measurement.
{"formula": "AsS2", "space_group": "P2_1", "property": "point defect", "of": {"defect": "Se on S's site", "site": ["S", "2a", 0.3957, 0.8154, 0.2457]}, "method": {"name": "HSE06 supercell at one k-point, with the atoms held where r²SCAN+rVV10 left them after a search in PBEsol, and corrected for its size", "program": "VASP 6.6.1, with our DFT code for the band gap and the permittivities, and pydefect 0.10.1 for the correction", "known_error": "This sort of defect wasn't checked systematically, but donors' levels deeper than 0.1 eV were 0.3 eV from measured ones on average, and anion vacancies' 0.5 eV."}, "notes": ["An electron that might trap itself beside it wasn't sought. Only the nearest neighbours are listed, so longer bonds may be left out.", "The remaining notes are on the crystal's structure and ground state.", "The gap in r²SCAN+rVV10 is typically 20 to 30% too narrow, by our tests."], "caution": "Some of these results are doubtful; see the notes after them.", "structure": {"cell": {"a": 7.154, "b": 10.007, "c": 7.922, "beta": 106.16}, "sites": [["As", "2a", 0.0355, 0, 0.3759], ["As", "2a", 0.1107, 0.5092, 0.1562], ["As", "2a", 0.2676, 0.2839, 0.9375], ["As", "2a", 0.4055, 0.2906, 0.4684], ["S", "2a", 0.0509, 0.2848, 0.6594], ["S", "2a", 0.0532, 0.2877, 0.1117], ["S", "2a", 0.237, 0.9742, 0.6592], ["S", "2a", 0.2693, 0.0007, 0.2194], ["S", "2a", 0.3186, 0.5054, 0.9783], ["S", "2a", 0.3191, 0.5065, 0.4359], ["S", "2a", 0.3616, 0.7885, 0.6858], ["S", "2a", 0.3957, 0.8154, 0.2457]], "relaxed_in": "r²SCAN+rVV10", "starting_structure": "a calculated one from the Materials Project"}, "values": {"host_band_gap_eV": 2.06, "stable_charges": [0, -2], "transition_levels": [{"charges": "0/-2", "above_valence_band_eV": 1.91, "below_conduction_band_eV": 0.15}]}, "ground_state": {"method": "r²SCAN+rVV10", "program": "our DFT code", "energy_above_hull_meV_per_atom": 18, "magnetic_order": "none"}, "notes_on_the_results": {"notes": ["Charges from +2 to −2 were calculated, in a supercell of 72 atoms whose images lie 10.0 Å apart. There, at one mean-value k-point, away from Γ, VASP relaxed 19 defect structures with PBEsol, and then, with r²SCAN+rVV10, the best at each charge that the defect held. A relaxation stops, often at its first step in the second functional, once it is predicted to gain under 4 meV more in the first or 8 meV in the second, and that gain is counted. One that runs out of steps may have up to 50 meV left. The size correction (after Kumagai and Oba) uses a static permittivity of 7.4 to 13.7 by axis. Of three sites it is on the one that is lowest at a charge of 0, by 0.06 and 0.06 eV in PBEsol. Its other charges were started only there, and on another site its levels may differ. Of the eight sites that S has, only three were calculated.", "VASP then ran HSE06 on four of the defect's structures and on the perfect cell, with the atoms held. Those are the states that were stable in r²SCAN or might become so, and the hybrid hasn't tested any other charge. The valence-band top is the perfect cell's highest level, moved by r²SCAN's step from its k-point to the true top, and the gap of 2.1 eV is HSE06's by our DFT code.", "As the Fermi level rises through the gap, the defect's charge goes from 0 to −2. (0/−2) lies 1.91 eV above the valence-band top and 0.15 eV below the conduction-band bottom. It takes more than one electron at once (negative U), and there the charge −1 lies 0.26 eV higher. No positive state was found to be stable in the gap (though the crossing (+2/0) lies only 0.16 eV inside the valence band).", "Counting from the valence-band top, the study from r²SCAN+rVV10's energies, in the same gap, has (0/−2) at 1.82 eV.", "At a charge of 0, it has 1 S at 2.20 Å and 1 As at 2.47 Å, where S had 1 S at 2.05 Å and 1 As at 2.33 Å. At a charge of −2, it has 2 As at 2.39 to 2.54 Å, where S had 1 S at 2.05 Å and 1 As at 2.33 Å, and lies 0.4 Å off the site, and one S atom has moved 1.0 Å away from the defect's site.", "That near the conduction-band bottom, and at so high a charge, (0/−2) may not lie in the gap at all, given the error of the correction for the cell's size.", "The remaining notes are on the crystal's structure and ground state.", "Only estimates put some other structures of this formula higher, so one may still be lower. They rest partly on a stored DFT result in ABINIT's r²SCAN, shifted by a fit to the scale of our DFT code's r²SCAN+rVV10, and partly on a structure that a learned potential relaxed, and DFT didn't."]}, "run_times": {"this_property": ["Our DFT code, r²SCAN single point (24 atoms, 20 k-points): 17 s on 4 vCPUs (AMD EPYC).", "Our DFT code, r²SCAN single point (24 atoms, 72 k-points): 19 s on 16 vCPUs (AMD EPYC).", "Our DFT code, r²SCAN single point with band energies, 2 runs (24 atoms): 12 s (40 k-points, bands at 4 k-points) and 29 s (20 k-points, bands at 69 k-points) on 16 vCPUs (AMD EPYC).", "Our DFT code, r²SCAN single point with band energies (24 atoms, 20 k-points, bands at 5 k-points): 25 s on 4 vCPUs (AMD EPYC).", "Our DFT code, HSE06 single point (24 atoms, 36 k-points): 2.6 min on 32 vCPUs (AMD EPYC).", "Our DFT code, r²SCAN DFPT Γ-point phonons, permittivity and Born charges with their ground state (24 atoms, 40 k-points, 40-point k-mesh for the density and further k-points of its own for the field's response): 3.9 min on 16 vCPUs (AMD EPYC).", "pydefect, finite-size charge corrections, 20 runs: 2 to 4 s each on 4 vCPUs, summing to 60 s.", "Its runs, timed or not, include those on the perfect crystal, and the semilocal search for the defect's structures."]}}